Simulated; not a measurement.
{"formula": "CsPaSb2", "space_group": "R-3m", "property": "effective masses", "method": {"name": "r²SCAN+rVV10 without spin–orbit coupling or phonons, as the bare bands' conductivity masses, averaged over each edge's carriers at 300 K", "program": "The DFT code and BoltzTraP2 26.3.1"}, "notes": ["A carrier's mass is the harmonic mean over directions.", "The distance to the next band is the least at one k-point, among the states within 0.1 eV of the edge.", "In reality an actinide's 5f bands are much changed by spin–orbit coupling and by correlation, which are left out, so the figures for any edge that is made of them are only a rough guide.", "Coordinates of k are in the reciprocal axes of the conventional cell.", "The remaining notes are on the crystal's structure and ground state.", "Few compounds of Pa have been made, so a missing competing phase is likelier than usual.", "Without spin–orbit coupling, a narrow gap in r²SCAN+rVV10 of a compound of Sb, Te, Hg or Tl can be too wide as well as too narrow.", "With spin–orbit coupling a gap in r²SCAN+rVV10 is usually too narrow, so it needn't be nearer the real one than the gap without."], "caution": "Some of these results are doubtful; see the notes after them.", "structure": {"cell": {"a": 4.541, "c": 26.431}, "sites": [["Cs", "3a", 0, 0, 0], ["Pa", "3b", 0, 0, 0.5], ["Sb", "6c", 0, 0, 0.2266]], "relaxed_in": "r²SCAN+rVV10", "starting_structure": "a calculated one from the Alexandria database"}, "values": {"electron_mass_mₑ": 14, "electron_masses_by_direction_mₑ": {"in the ab plane": 16, "along c": 11}, "electron_density_of_states_mass_mₑ": 15, "effective_density_of_conduction_states_at_300_K_per_cm3": 1.4e+21, "conduction_bottom_at": "zone-boundary point k = (0, 0, 1.5)", "distance_to_the_next_conduction_band_eV": 0.03, "hole_mass_mₑ": 1.3, "hole_masses_by_direction_mₑ": {"in the ab plane": 1.1, "along c": 2.8}, "hole_density_of_states_mass_mₑ": 7.6, "effective_density_of_valence_states_at_300_K_per_cm3": 5.2e+20, "valence_top_at": "near k = (0.23, 0.1, 1)", "distance_to_the_next_valence_band_eV": 0.0}, "ground_state": {"method": "r²SCAN+rVV10", "program": "dft", "energy_above_hull_meV_per_atom": 32, "magnetic_order": "none"}, "notes_on_the_results": {"notes": ["HSE06 puts the conduction bottom near k = (0.4, 0, 1), so the electrons' masses may differ from these.", "HSE06 puts the valence top at Γ, so the holes' masses may differ from these."], "on_the_method": {"known_error": "We have no test on bands as narrow as its electrons', whose masses depend strongly on the functional, and whose real carriers often hop as small polarons."}}, "run_times": {"this_property": ["r²SCAN+rVV10 single point with band energies, 2 runs (4 atoms, 196 k-points): 9 s (bands at 2 k-points) and 11 s (bands at 48 k-points) on 4 vCPUs (Intel Xeon).", "r²SCAN+rVV10 single point with band energies, 4 runs (4 atoms, 196 k-points): from 8 s to 12 s (both of those: bands at 320 k-points) on 16 vCPUs (Intel Xeon), summing to 40 s.", "BoltzTraP2, band interpolation and Boltzmann transport (4 atoms, 10 bands, 522 irreducible k-points): 8 s on 4 vCPUs (AMD EPYC).", "Together these used 13 vCPU-minutes."]}}